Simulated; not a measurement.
{"formula": "V", "space_group": "P6_3/mmc", "property": "orbital make-up of the electronic states", "method": {"name": "r²SCAN, with Löwdin's projections of the states", "program": "our DFT code", "known_error": "In our tests on 61 crystals, our DFT code and VASP agreed within 0.05 eV on a centre and 1 point on a share nine times in ten, but another choice of orbitals often changes a share by 10 to 60% of itself, and typically moves a centre by 0.1 eV, or by 0.3 for an early metal's d and 0.7 for a metal's p."}, "notes": ["Our DFT code projects the states on free atoms' orbitals, made orthogonal by Löwdin's method, and our own script averages over energy, so counts and shares are approximate.", "A shell's centre is the mean energy of the middle 80% of its filled states, over all its element's atoms, and its marks are the means around their 10% and 90% points. Its count includes its share of the bonds, so a formally empty shell has one too.", "Energies are from the Fermi level, and states are counted down to −17 eV. A shell may have gaps between its marks, so its centre is a mean and needn't be a level. Weight in a distant band can pull a mark far out, and the centre too.", "Densities of states are of both spins, and are converged to about 5%, except beside narrow peaks and in dips. Those at the Fermi level are averaged over about 0.1 eV, so beside a steep edge they take in its tail.", "The rest of the states lies in shells that aren't named, such as most elements' outer s, or in no orbital, as between the atoms. Most metals' empty p shells aren't projected on, so their neighbours' counts and shares take in part of that weight."], "values": {"filled_shells": {"V 3d": {"electrons_per_atom": 4.0, "centre_eV": -1.28, "lower_mark_eV": -2.9, "upper_mark_eV": -0.3}}, "states_at_the_fermi_level_per_eV_per_atom": 0.6, "mean_states_per_eV_per_atom_in_ranges_from_the_fermi_level": {"−1.5 to 0 eV": 1.86, "−0.3 to 0 eV": 1.36, "0 to 0.3 eV": 0.49, "0 to 1.5 eV": 1.05}, "shares_at_the_fermi_level_percent": {"V 3d": 84, "the rest": 16}, "states_at_the_fermi_level_per_eV_per_atom_of_its_element": {"V 3d": 0.5}}, "structure": {"cell": {"a": 4.929, "c": 7.74}, "sites": [["V", "2a", 0, 0, 0], ["V", "4f", "1/3", "2/3", 0.0623], ["V", "6h", 0.8284, 0.6568, 0.25]], "relaxed_in": "r²SCAN", "starting_structure": "a calculated one from the Alexandria database"}, "ground_state": {"method": "r²SCAN", "program": "our DFT code", "energy_above_hull_meV_per_atom": 96, "magnetic_order": "none"}, "notes_on_the_results": {"notes": ["Within 1.5 eV of the Fermi level the density of states, per eV and atom and averaged over about 0.1 eV, is highest (2.79) at −0.60 eV. It stays above half of that from −0.97 to −0.18 eV. Within 1.5 eV of the Fermi level it is lowest (0.46) at +0.10 eV.", "The remaining notes are on the crystal's structure and ground state.", "The crystal lies 96 meV per atom above another structure of this formula, a measured one (COD 4302557) in space group Im-3m."]}, "run_times": {"this_property": ["Our DFT code, r²SCAN single point with density of states (12 atoms, 320 k-points, 2,025-point k-mesh for the density of states): 8 s on 16 vCPUs (AMD EPYC)."]}}